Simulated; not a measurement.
{"formula": "Sc3IrAl3Ge2", "space_group": "P-62m", "property": "orbital make-up of the electronic states", "method": {"name": "r²SCAN, with Löwdin's projections of the states", "program": "our DFT code", "known_error": "In our tests on 61 crystals, our DFT code and VASP agreed within 0.05 eV on a centre and 1 point on a share nine times in ten, but another choice of orbitals often changes a share by 10 to 60% of itself, and typically moves a centre by 0.1 eV, or by 0.3 for an early metal's d and 0.7 for a metal's p."}, "notes": ["Our DFT code projects the states on free atoms' orbitals, made orthogonal by Löwdin's method, and our own script averages over energy, so counts and shares are approximate.", "A shell's centre is the mean energy of the middle 80% of its filled states, over all its element's atoms, and its marks are the means around their 10% and 90% points. Its count includes its share of the bonds, so a formally empty shell has one too.", "Energies are from the Fermi level, and states are counted down to −12 eV, or −17 for Sc 3d, Al 3p, Ge 4s and Ge 4p. A shell may have gaps between its marks, so its centre is a mean and needn't be a level. Weight in a distant band can pull a mark far out, and the centre too.", "Densities of states are of both spins, and are converged to about 5%, except beside narrow peaks and in dips. Those at the Fermi level are averaged over about 0.1 eV, so beside a steep edge they take in its tail.", "The rest of the states lies in shells that aren't named, such as most elements' outer s, or in no orbital, as between the atoms. Most metals' empty p shells aren't projected on, so their neighbours' counts and shares take in part of that weight.", "The d shell of Sc is wide enough to take in part of the neighbours' states, so its weight in the filled states and at the Fermi level can be too high.", "These states are calculated without spin–orbit coupling, which would split Ir 5d."], "structure": {"cell": {"a": 6.665, "c": 4.074}, "sites": [["Sc", "3f", 0.4139, 0, 0], ["Ir", "1a", 0, 0, 0], ["Al", "3g", 0.7641, 0, 0.5], ["Ge", "2d", "1/3", "2/3", 0.5]], "relaxed_in": "r²SCAN", "starting_structure": "a calculated one from the Open Quantum Materials Database"}, "values": {"filled_shells": {"Sc 3d": {"electrons_per_atom": 1.9, "centre_eV": -2.5, "lower_mark_eV": -6.3, "upper_mark_eV": -0.5}, "Ir 5d": {"electrons_per_atom": 8.1, "centre_eV": -3.56, "lower_mark_eV": -5.2, "upper_mark_eV": -2.1}, "Al 3p": {"electrons_per_atom": 2.3, "centre_eV": -4.22, "lower_mark_eV": -9.2, "upper_mark_eV": -1.2}, "Ge 4s": {"electrons_per_atom": 1.3, "centre_eV": -9.55, "lower_mark_eV": -10.9, "upper_mark_eV": -5.0}, "Ge 4p": {"electrons_per_atom": 3.3, "centre_eV": -3.48, "lower_mark_eV": -6.4, "upper_mark_eV": -1.7}}, "states_at_the_fermi_level_per_eV_per_atom": 0.27, "mean_states_per_eV_per_atom_in_ranges_from_the_fermi_level": {"−1.5 to 0 eV": 0.31, "−0.3 to 0 eV": 0.23, "0 to 0.3 eV": 0.33, "0 to 1.5 eV": 0.63}, "shares_at_the_fermi_level_percent": {"Sc 3d": 64, "Al 3p": 15, "Ir 5d": 8, "Ge 4p": 5, "Ge 4s": 1, "the rest": 7}, "states_at_the_fermi_level_per_eV_per_atom_of_its_element": {"Sc 3d": 0.52, "Ir 5d": 0.2, "Al 3p": 0.13, "Ge 4s": 0.009, "Ge 4p": 0.059}}, "ground_state": {"method": "r²SCAN", "program": "our DFT code", "energy_above_hull_meV_per_atom": 0, "magnetic_order": "none"}, "notes_on_the_results": {"notes": ["Within 1.5 eV of the Fermi level the density of states, per eV and atom and averaged over about 0.1 eV, is highest (1.07) at +0.90 eV. Within 1.5 eV of the Fermi level it is lowest (0.14) at −0.65 eV."]}, "run_times": {"this_property": ["Our DFT code, r²SCAN single point with density of states (9 atoms, 324 k-points, 2,304-point k-mesh for the density of states): 19 s on 16 vCPUs (AMD EPYC)."]}}